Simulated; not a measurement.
{"formula": "Sr2FeIrO6", "space_group": "C2/m", "property": "relaxed structure and formation energy", "method": {"name": "r²SCAN+U (U = 2.5 eV on Fe)", "program": "our DFT code", "known_error": "On oxides and halides with a U in our tests, it missed measured formation enthalpies by 0.03 eV per atom and volumes by 1% on average. Its competing phases and elements may have used one too. Put on one zero, their energies agreed within 0.13 meV per atom in nine of ten, but about one magnetic run in fifty ended in another state."}, "notes": ["A learned potential took the relaxation's first steps, and DFT finished it. No distortion of lower symmetry was looked for, except any that an order of spins or orbitals brings, so the crystal may be unstable against one.", "The values with spin–orbit coupling rest on a further run, with no atom moved and the spins started along c. All the others leave it out. In our tests on six compounds, our DFT code and VASP differed by 0.01 eV per atom on average in the coupling's effect on the formation energy.", "The hull is built from a list of measured and predicted phases of these elements, in the same method. Most of those were relaxed by a learned potential and then loosely by DFT, which in a few left the potential's cell as it was.", "The energies of the metals with a U, and of O₂, F₂ and Cl₂, each have a shift that is fitted to measured formation enthalpies.", "The states at the Fermi level are averaged over about 0.1 eV.", "A label such as O1 counts that element's sites, in the structure's order.", "The formation energy is relative to fcc Sr (ferromagnetic in r²SCAN, unlike the real metal; the moments lower that metal by about 8 meV per Sr atom), Fe's fitted energy, fcc Ir and O₂'s fitted energy.", "The magnetic orders were compared without spin–orbit coupling, which is strong on Ir, and can change which is lowest.", "r²SCAN+U can choose the wrong magnetic order, or give one to a crystal that really has none."], "caution": "Some of these results are doubtful; see the notes after them.", "structure": {"cell": {"a": 9.629, "b": 5.552, "c": 5.596, "beta": 125.49}, "sites": [["Sr", "4i", 0.2499, 0, 0.7483], ["Fe", "2a", 0, 0, 0], ["Ir", "2d", 0, 0.5, 0.5], ["O", "4i", 0.2526, 0, 0.2074], ["O", "8j", 0.0235, 0.2525, 0.2766]], "relaxed_in": "r²SCAN+U (U = 2.5 eV on Fe)", "before_relaxation": {"source": "a calculated one from the Materials Project", "space_group": "P-1", "cell": {"a": 5.555, "b": 5.558, "c": 5.561, "alpha": 60.13, "beta": 60.5, "gamma": 60.29}, "sites": [["Sr", "2i", 0.2507, 0.2502, 0.2489], ["Fe", "1a", 0, 0, 0], ["Ir", "1h", 0.5, 0.5, 0.5], ["O", "2i", 0.2097, 0.7429, 0.2935], ["O", "2i", 0.2629, 0.7218, 0.7746], ["O", "2i", 0.2836, 0.2198, 0.765]]}}, "values": {"formation_energy_eV_per_atom": -2.158, "energy_above_hull_meV_per_atom": 0, "band_gap_eV": 0.0, "states_at_fermi_level_per_eV_per_atom": 0.23, "unenhanced_sommerfeld_coefficient_mJ_per_K2_per_mol_of_atoms": 0.54, "density_g_per_cm3": 7.08, "volume_Å3_per_atom": 12.18, "magnetic_order": "ferromagnetic", "kind_of_order_is_decided_in_this_method": true, "net_moment_μB_per_formula_unit": 7.0, "formation_energy_with_spin_orbit_eV_per_atom": -2.17, "band_gap_with_spin_orbit_eV": 0.0, "states_at_fermi_level_with_spin_orbit_per_eV_per_atom": 0.25, "dimensions_of_bonding": 3, "is_polar": false, "nearest_neighbours_Å": {"Ir–O": 1.96, "Fe–O": 2.0, "Sr–O": 2.55}, "neighbours": {"Sr": "12 O at 2.55 to 3.04 Å [SrO₁₂ cuboctahedron]", "Fe": "6 O at 2.00 Å [FeO₆ octahedron]", "Ir": "6 O at 1.96 Å [IrO₆ octahedron]", "O1": "1 Ir at 1.96 Å, 1 Fe at 2.00 Å (Ir–O–Fe 165°) and 4 Sr (1 at 2.55, 2 at 2.79 and 1 at 3.04 Å)", "O2": "1 Ir at 1.96 Å, 1 Fe at 2.00 Å (Ir–O–Fe 169°) and 4 Sr (2 at 2.65, 1 at 2.91 and 1 at 2.92 Å)"}, "shortest_distances_of_other_pairs_Å": {"Sr–Ir": 3.4, "Sr–Fe": 3.4, "Sr–Sr": 3.92, "Fe–Ir": 3.92}, "lowest_mixture_of_other_formulas": [{"formula": "Sr3Fe2IrO9", "space_group": "P-3m1", "share_of_atoms": 0.75, "formation_energy_eV_per_atom": -2.205, "structure_is_from": "Alexandria"}, {"formula": "SrIrO3", "space_group": "Cmcm", "share_of_atoms": 0.25, "formation_energy_eV_per_atom": -1.934, "structure_is_by_analogy": true}], "energy_above_that_mixture_meV_per_atom": -21}, "notes_on_the_results": {"notes": ["The crystal's relaxation began in space group P-1 with 10 atoms in the primitive cell, and ended within 0.03 Å of the higher symmetry of space group C2/m.", "Through its 12 O, Sr shares faces with 6 Sr, 4 Fe and 4 Ir, and corners with 12 Sr. Through its 6 O, Fe shares faces with 8 Sr, and corners with 6 Ir. Through its 6 O, Ir shares faces with 8 Sr, and corners with 6 Fe.", "Another structure of this formula, one from the Materials Project in space group P-1, is level with the crystal, and has nearly the same volume.", "Occupations of the d shells' natural orbitals, out of 1 for each spin, with U = 2.5 eV on Fe: Fe, majority 1.00 × 3, 0.98 × 2 and minority 0.22, 0.21, 0.16, 0.15, 0.14.", "The electrons with a U may settle in several states, and this is the lowest that a search found in this cell.", "Its electrons could fill whole bands, but these overlap the next by at least 0.90 eV.", "The crystal comes out as a metal with its U, which suits insulators: a U favours moments, and an order of charges or orbitals that would open a gap can be missed."]}, "run_times": {"relaxation_and_ground_state": ["Our DFT code, r²SCAN+U single point, 6 runs (10 atoms): from 8 s (48 k-points, spin-polarised, light settings) to 17 s (4×4×4 k-mesh, spin-polarised) on 4 vCPUs (AMD EPYC), summing to 71 s.", "Our DFT code, r²SCAN+U single point, 13 runs (spin-polarised, light settings): from 8 s (10 atoms, 6×6×6 k-mesh) to 39 s (40 atoms, 96 k-points) on 16 vCPUs (AMD EPYC), summing to 3.7 min.", "Our DFT code, r²SCAN+U search for the lowest filling of the orbitals, 2 runs (10 atoms, 3×3×3 k-mesh, spin-polarised, light settings): 14 to 17 s each on 4 vCPUs (AMD EPYC).", "Our DFT code, r²SCAN+U relaxation, 7 runs (spin-polarised): from 24 s (10 atoms, 9×9×9 k-mesh, 2 steps) to 3.2 min (40 atoms, 270 k-points, 3 steps) on 16 vCPUs (AMD EPYC), summing to 14 min.", "Our DFT code, r²SCAN+U single point with band energies, 2 runs (10 atoms, 1,080 k-points, spin-polarised): 31 s (bands at 21 k-points) and 50 s (bands at 868 k-points) on 16 vCPUs.", "Our DFT code, r²SCAN+U single point with density of states (10 atoms, 6×6×6 k-mesh, 12×12×12 k-mesh for the density of states, spin-polarised): 21 s on 16 vCPUs (AMD EPYC).", "Our DFT code, r²SCAN+U+SOC single point with density of states (10 atoms, 6×6×6 k-mesh, 12×12×12 k-mesh for the density of states): 4.2 min on 16 vCPUs (AMD EPYC).", "Together these used 6.4 vCPU-hours."]}}